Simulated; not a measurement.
{"formula": "C25H32N2O7", "space_group": "P1", "property": "relaxed structure and formation energy", "method": {"name": "r²SCAN+rVV10", "program": "dft", "known_error": "On molecular and organic crystals with hydrogen in our tests, none with a Hubbard U, it put 14 formation energies 0.1 eV per atom below their measured enthalpies, and made volumes 5% too small, on average. Its competing phases and elements may have used any of our builds. Put on one zero, their energies agreed within 0.13 meV per atom in nine of ten, but about one magnetic run in fifty ended in another state."}, "notes": ["The hull is built from a list of measured and predicted phases of these elements, in the same method. Most of those were relaxed by a learned potential and then loosely by DFT, which in a few left the potential's cell as it was.", "The formation energy leaves out zero-point energy, which matters with so much hydrogen.", "The cohesive energy is relative to free atoms, and not to free molecules.", "An organic compound can lie far above the hull and still keep, since its bonds change only over high barriers.", "The groups are judged by their atoms' distances, and leave out bonds to metals.", "A label such as C1 counts that element's sites, in the structure's order.", "The formation energy is relative to graphite, H₂ molecules, O₂ molecules and N₂ molecules.", "Our list of phases has no other structure of this formula, so none was compared.", "In a crystal of molecules, the gap in r²SCAN+rVV10 was typically 35 to 45% narrower than by G₀W₀ in our tests."], "structure": {"cell": {"a": 5.951, "b": 9.437, "c": 10.914, "alpha": 88.23, "beta": 74.24, "gamma": 77.4}, "sites": [["C", "1a", 0, 0, 0], ["C", "1a", 0.0095, 0.0626, 0.8684], ["C", "1a", 0.0316, 0.1254, 0.1894], ["C", "1a", 0.0454, 0.2751, 0.3649], ["C", "1a", 0.104, 0.6239, 0.9582], ["C", "1a", 0.2088, 0.4708, 0.9966], ["C", "1a", 0.233, 0.4178, 0.6711], ["C", "1a", 0.2613, 0.7946, 0.5684], ["C", "1a", 0.3002, 0.4757, 0.7803], ["C", "1a", 0.3166, 0.2508, 0.3282], ["C", "1a", 0.3044, 0.7428, 0.4446], ["C", "1a", 0.4313, 0.8542, 0.6023], ["C", "1a", 0.5164, 0.7505, 0.3529], ["C", "1a", 0.5586, 0.4922, 0.7436], ["C", "1a", 0.5555, 0.6925, 0.2206], ["C", "1a", 0.6017, 0.0743, 0.9756], ["C", "1a", 0.6411, 0.8638, 0.5109], ["C", "1a", 0.6838, 0.813, 0.3864], ["C", "1a", 0.7363, 0.8224, 0.9778], ["C", "1a", 0.7521, 0.9574, 0.04], ["C", "1a", 0.7736, 0.174, 0.9156], ["C", "1a", 0.8131, 0.2445, 0.0295], ["C", "1a", 0.8342, 0.6733, 0.0175], ["C", "1a", 0.9277, 0.4337, 0.3991], ["C", "1a", 0.952, 0.176, 0.4697], ["H", "1a", 0.0415, 0.0629, 0.4464], ["H", "1a", 0.0432, 0.4169, 0.6997], ["H", "1a", 0.0831, 0.4305, 0.0744], ["H", "1a", 0.1639, 0.1109, 0.832], ["H", "1a", 0.1525, 0.9198, 0.012], ["H", "1a", 0.0987, 0.7843, 0.6396], ["H", "1a", 0.1969, 0.7027, 0.9828], ["H", "1a", 0.1727, 0.6949, 0.4187], ["H", "1a", 0.2707, 0.4863, 0.589], ["H", "1a", 0.3376, 0.3074, 0.6452], ["H", "1a", 0.3757, 0.4673, 0.0216], ["H", "1a", 0.3713, 0.2829, 0.4091], ["H", "1a", 0.3803, 0.3176, 0.2483], ["H", "1a", 0.4009, 0.1366, 0.3047], ["H", "1a", 0.4046, 0.8893, 0.6997], ["H", "1a", 0.4315, 0.1335, 0.0363], ["H", "1a", 0.4402, 0.7684, 0.1729], ["H", "1a", 0.5048, 0.5871, 0.2232], ["H", "1a", 0.5794, 0.5784, 0.6753], ["H", "1a", 0.6116, 0.5207, 0.8262], ["H", "1a", 0.6768, 0.391, 0.6992], ["H", "1a", 0.6868, 0.955, 0.1434], ["H", "1a", 0.7086, 0.2521, 0.8515], ["H", "1a", 0.7469, 0.5942, 0.9886], ["H", "1a", 0.7744, 0.9094, 0.537], ["H", "1a", 0.7332, 0.4504, 0.4217], ["H", "1a", 0.7593, 0.1875, 0.4868], ["H", "1a", 0.8489, 0.8198, 0.3159], ["H", "1a", 0.9864, 0.2074, 0.5574], ["H", "1a", 0.9738, 0.4677, 0.482], ["H", "1a", 1.0019, 0.9837, 0.7996], ["H", "1a", 0.9857, 0.5023, 0.3196], ["O", "1a", 0.1402, 0.012, 0.2207], ["O", "1a", 0.1439, 0.613, 0.8243], ["O", "1a", 0.251, 0.3829, 0.885], ["O", "1a", 0.5514, 0.9953, 0.8777], ["O", "1a", 0.7239, 0.3657, 0.0747], ["O", "1a", 0.7998, 0.6761, 0.1511], ["O", "1a", 0.9669, 0.2531, 0.2498], ["N", "1a", 0.6257, 0.8448, 0.8914], ["N", "1a", 0.9646, 0.1336, 0.0759]], "relaxed_in": "r²SCAN+rVV10", "before_relaxation": {"source": "a measured one from the Crystallography Open Database", "space_group": "P1", "cell": {"a": 6.076, "b": 9.645, "c": 11.07, "alpha": 89.9, "beta": 75.42, "gamma": 76.4}, "sites": [["C", "1a", 0, 0, 0], ["C", "1a", 0.0001, 0.0572, 0.8711], ["C", "1a", 0.037, 0.128, 0.1857], ["C", "1a", 0.0499, 0.277, 0.3602], ["C", "1a", 0.1023, 0.6286, 0.9662], ["C", "1a", 0.2056, 0.477, 0.9992], ["C", "1a", 0.2271, 0.4302, 0.6773], ["C", "1a", 0.2888, 0.7972, 0.5663], ["C", "1a", 0.2957, 0.4837, 0.7874], ["C", "1a", 0.3156, 0.2438, 0.332], ["C", "1a", 0.3272, 0.7478, 0.443], ["C", "1a", 0.4507, 0.8554, 0.6015], ["C", "1a", 0.5301, 0.7569, 0.3542], ["C", "1a", 0.5484, 0.4948, 0.753], ["C", "1a", 0.5653, 0.7022, 0.221], ["C", "1a", 0.6042, 0.0745, 0.9815], ["C", "1a", 0.6516, 0.8668, 0.5132], ["C", "1a", 0.6914, 0.8175, 0.3892], ["C", "1a", 0.7391, 0.8263, 0.9832], ["C", "1a", 0.7595, 0.9605, 0.0428], ["C", "1a", 0.7678, 0.1688, 0.9202], ["C", "1a", 0.8134, 0.2428, 0.0304], ["C", "1a", 0.8374, 0.6794, 0.0223], ["C", "1a", 0.9394, 0.4354, 0.3928], ["C", "1a", 0.9449, 0.1881, 0.4602], ["H", "1a", 0.0192, 0.0866, 0.4373], ["H", "1a", 0.0634, 0.4239, 0.7035], ["H", "1a", 0.0929, 0.4452, 0.0681], ["H", "1a", 0.1338, 0.1001, 0.8363], ["H", "1a", 0.1397, 0.9223, 0.0033], ["H", "1a", 0.1499, 0.7907, 0.6266], ["H", "1a", 0.1844, 0.6972, 0.9925], ["H", "1a", 0.2145, 0.7077, 0.4194], ["H", "1a", 0.2451, 0.4966, 0.6105], ["H", "1a", 0.3283, 0.3355, 0.6466], ["H", "1a", 0.3526, 0.4719, 0.0241], ["H", "1a", 0.3612, 0.2721, 0.4053], ["H", "1a", 0.3764, 0.2968, 0.2607], ["H", "1a", 0.3804, 0.1411, 0.3116], ["H", "1a", 0.425, 0.8878, 0.6861], ["H", "1a", 0.4613, 0.1302, 0.0439], ["H", "1a", 0.4624, 0.7706, 0.1799], ["H", "1a", 0.5227, 0.6093, 0.2208], ["H", "1a", 0.5709, 0.5614, 0.6867], ["H", "1a", 0.5857, 0.5298, 0.8268], ["H", "1a", 0.6522, 0.4004, 0.7236], ["H", "1a", 0.6999, 0.9659, 0.1359], ["H", "1a", 0.7138, 0.2332, 0.8571], ["H", "1a", 0.7564, 0.6094, 0.9974], ["H", "1a", 0.7627, 0.9082, 0.5371], ["H", "1a", 0.7685, 0.4526, 0.4111], ["H", "1a", 0.7762, 0.2054, 0.4683], ["H", "1a", 0.8293, 0.8256, 0.3289], ["H", "1a", 0.9712, 0.2142, 0.54], ["H", "1a", 0.9827, 0.4654, 0.4664], ["H", "1a", 0.9914, 0.985, 0.8102], ["H", "1a", 0.9959, 0.4903, 0.322], ["O", "1a", 0.1357, 0.0172, 0.2178], ["O", "1a", 0.1441, 0.6198, 0.834], ["O", "1a", 0.2492, 0.3923, 0.8861], ["O", "1a", 0.5462, 0.9947, 0.888], ["O", "1a", 0.728, 0.3632, 0.0741], ["O", "1a", 0.8038, 0.6855, 0.1538], ["O", "1a", 0.982, 0.2562, 0.2426], ["N", "1a", 0.6218, 0.8452, 0.9021], ["N", "1a", 0.969, 0.1341, 0.0736]]}}, "values": {"formation_energy_eV_per_atom": -0.236, "energy_above_hull_meV_per_atom": 208, "cohesive_energy_eV_per_atom": 4.74, "band_gap_eV": 4.18, "gap_is_direct": false, "least_direct_gap_eV": 4.2, "density_g_per_cm3": 1.36, "volume_Å3_per_atom": 8.72, "magnetic_order": "none", "covalent_groups_of_non_metals_per_formula_unit": {"C25H32N2O7": 1}, "dimensions_of_bonding": 0, "is_polar": true, "nearest_neighbours_Å": {"C–H": 1.08, "C–O": 1.21, "C–N": 1.28, "C–C": 1.39, "O–N": 1.41}, "neighbours": {"C1": "1 H at 1.08 Å, 1 N at 1.47 Å and 2 C at 1.53 and 1.56 Å", "C2": "2 H at 1.09 Å (111° apart) and 2 C at 1.53 Å (C–C–C 94°)", "C3": "2 O at 1.21 and 1.32 Å and 1 N at 1.40 Å", "C4": "1 O at 1.49 Å and 3 C at 1.52 Å", "C5, C16 and C23": "1 H at 1.09 to 1.10 Å, 1 O at 1.42 to 1.45 Å and 2 C at 1.50 to 1.54 Å", "C6 and C15": "2 H at 1.09 to 1.10 Å (108 to 110° apart), 1 O at 1.42 to 1.43 Å and 1 C at 1.50 to 1.54 Å (O–C–C 104 to 110°)", "C7, C10, C14, C24 and C25": "3 H at 1.09 Å and 1 C at 1.51 to 1.52 Å", "C8, C11, C12, C17 and C18": "1 H at 1.08 to 1.09 Å and 2 C at 1.39 to 1.40 Å (C–C–C 120 to 121°)", "C9": "2 O at 1.42 and 1.43 Å and 2 C at 1.51 and 1.52 Å", "C13": "3 C (1 at 1.39, 1 at 1.40 and 1 at 1.50 Å)", "C19": "1 N at 1.28 Å and 2 C at 1.49 and 1.50 Å", "C20 and C21": "1 H at 1.08 to 1.09 Å and 3 C at 1.49 to 1.56 Å", "C22": "1 O at 1.21 Å, 1 N at 1.40 Å and 1 C at 1.52 Å", "H1, H2, H3, H4, H5, H6, H7, H8, H9, H10, H11, H12, H13, H14, H15, H16, H17, H18, H19, H20, H21, H22, H23, H24, H25, H26, H27, H28, H29, H30, H31 and H32": "1 C at 1.08 to 1.10 Å", "O1 and O5": "1 C at 1.21 Å", "O2, O3 and O6": "2 C at 1.42 to 1.43 Å (106 to 113° apart)", "O4": "1 N at 1.41 Å and 1 C at 1.45 Å (N–O–C 110°)", "O7": "2 C at 1.32 and 1.49 Å (121° apart)", "N1": "1 C at 1.28 Å and 1 O at 1.41 Å (C–N–O 110°)", "N2": "3 C (2 at 1.40 and 1 at 1.47 Å)"}, "lowest_mixture_of_other_formulas": [{"formula": "C", "share_of_atoms": 0.333}, {"formula": "CH4", "space_group": "I-43m", "share_of_atoms": 0.227, "formation_energy_eV_per_atom": -0.258, "structure_is_from": "the Materials Project"}, {"formula": "H2O", "space_group": "R-3", "share_of_atoms": 0.227, "formation_energy_eV_per_atom": -1.067, "structure_is_from": "the Materials Project"}, {"formula": "NH3·H2O", "space_group": "Pbca", "share_of_atoms": 0.212, "formation_energy_eV_per_atom": -0.675}], "energy_above_that_mixture_meV_per_atom": 208}, "measured": ["Measured at 150 K: a = 6.076 Å, b = 9.645 Å, c = 11.070 Å, α = 89.90°, β = 75.42° and γ = 76.40° (Chiu et al., Organic & Biomolecular Chemistry, 2017; COD 7155968). The relaxed volume is 5.5% smaller. In the measured cell, the relaxed fractional coordinates put every atom but H within 0.17 Å of its measured place, and every H within 0.31 Å. A measured place of H is often rough, above all where it was found with X-rays, which hardly see H and put it too near the atom that it is bonded to."], "notes_on_the_results": {"notes": ["DFT reaches this structure both by itself and after a learned potential has taken the relaxation's first steps. No distortion of lower symmetry was looked for, except any that an order of spins or orbitals brings, so the crystal may be unstable against one.", "Its volume ends 6% smaller than in the measured structure from which it began. The calculation leaves out thermal and zero-point expansion.", "The strongest bonds, judged by their lengths, form separate C₂₅H₃₂O₇N₂ groups, and the shortest contact between those is H–H at 2.11 Å. Between atoms other than H it is C–O at 3.12 Å.", "No moments survive from a start with parallel spins.", "The band gap is indirect, from the zone-boundary point k = (0.5, 0.5, 0.5) to the zone-boundary point k = (0, 0.5, −0.5). The least direct gap lies at the zone-boundary point k = (0, 0.5, −0.5). Here k is in the reciprocal axes of the conventional cell."]}, "run_times": {"relaxation_and_ground_state": ["The learned potential PET-MAD, first guess at the structure, which DFT may not use (66 atoms): 43 s on 4 vCPUs (Intel Xeon).", "r²SCAN+rVV10 single point, 2 runs (66 atoms, 16 k-points, spin-polarised): 24 s each on 16 vCPUs (AMD EPYC).", "r²SCAN+rVV10 relaxation, 4 runs (66 atoms): from 16 s (20 k-points, 2 steps) to 44 s (16 k-points, 13 steps) on 16 vCPUs (AMD EPYC), summing to 2.4 min.", "r²SCAN+rVV10 single point with band energies, 2 runs (66 atoms, 20 k-points): 40 s (bands at 60 k-points) and 69 s (bands at 105 k-points) on 16 vCPUs (AMD EPYC).", "Together these used 83 vCPU-minutes."]}}